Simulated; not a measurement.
{"reaction": "ReO3(OiPr) → ReO3 + OiPr", "what": "Loss of OiPr from isopropoxotrioxorhenium as a radical, in the gas", "ligands": {"OiPr": "isopropoxo"}, "about": "Each species is calculated as one uncharged molecule in vacuum, in its lowest form found, whatever its form in a real solid, liquid or vapour. Molecules are chosen to fill series, and some have never been made.", "series": ["Loss of X from ReO3X as a radical, in the gas"], "method": {"program": "The DFT code, in Gaussian basis sets, with all electrons and scalar relativity (X2C).", "structures": "Shapes, conformers and spins were searched with the learned potential OrbMol-v2. The lowest few of each spin were then relaxed in PBE0-D3(BJ), which also gave the harmonic vibrations. That used x2c-TZVPPall on C and H, and the energies' basis on other atoms.", "energies": "Single points on those structures, each with a search for lower electronic states, in x2c-TZVPPall (quadruple zeta from K on) with added diffuse functions, and with no counterpoise correction. Open shells are unrestricted, and so is a singlet where that lowers it. Each species has the spin that is lowest in ωB97M-V, which is the main method. ωB97M(2) is a double hybrid. Its second-order term can fail badly for a partly filled d shell, above all in the first row.", "CCSD(T)": "On restricted Hartree–Fock orbitals, in x2c-TZVPPall, plus MP2's change on going to x2c-QZVPPall with added diffuse functions. Hf to Hg instead have cc-pwCVTZ-PP and cc-pwCVQZ-PP, with core potentials. The valence is correlated, with any shells just under it, and the rest is frozen. It isn't extrapolated to a complete basis.", "thermal_terms": "An ideal gas at 1 bar, of rigid rotors with PBE0-D3(BJ)'s unscaled harmonic vibrations. The entropy of modes under about 100 cm⁻¹ is damped by Grimme's formula. Only one conformer counts, so entropies and free energies of floppy molecules are rough. All the methods share these terms, and the spin–orbit shift.", "charges_and_bond_orders": "Intrinsic charges and spin populations come from the DFT code's own form of intrinsic atomic orbitals, and bond orders are Wiberg–Mayer indices in similar orbitals.", "spin_orbit_coupling": "Its shift is that of self-consistent two-component PBE0, in a triple-zeta basis with spin–orbit core potentials on heavy atoms. A light degenerate radical has its first-order lowering instead, and a free F, Cl or Br atom has its hydride's shift plus that lowering (an atom's from the DFT code's built-in PBE atom)."}, "check_against_measurements": "This reaction counts as unchecked, as the check had too few cases like it. On 30 measured transition metals' bond enthalpies (nearly all to F, Cl or methyl, and none of them to Zr or Hf), ωB97M-V is off by a mean of 18 kJ/mol (4.8%), and passes the marks that were set beforehand.", "check_of_the_search": "Of 139 random reactions that were searched again, with 2.5 times the effort and other random starts, 0 of 263 species and 2 of 32 saddles came out over 4 kJ/mol lower. The largest fall in a barrier was 41 kJ/mol (13%). The reaction enthalpies moved by a mean of 0.1 kJ/mol (0.04%). That leaves out 1 whose repeat hadn't ended.", "products_less_reactants": {"enthalpy_at_298_K_kJ_per_mol": {"ωB97M-V": 402.1, "PBE0-D3(BJ)": 406.2, "r²SCAN-D4": 416.3, "ωB97M(2)": 421.3, "CCSD(T)": 417.8}, "agreement": "The 5 values agree on its sign. They span 19 kJ/mol, or 5% of ωB97M-V's.", "its_parts_kJ_per_mol": {"ωB97M-V electronic energy": 415.8, "spin–orbit shift": -2.1, "PBE0-D3(BJ) zero-point energy": -13.3, "heating to 298 K": 1.7}, "PBE0-D3(BJ)_entropy_at_298_K_J_per_mol_K": 182, "ωB97M-V_Gibbs_energy_at_1_bar_kJ_per_mol": {"298 K": 348, "500 K": 309, "700 K": 270}, "D3(BJ)_dispersion's_part_of_PBE0's_value_kJ_per_mol": 14.5}, "the_broken_bond_in_PBE0-D3(BJ)": {"ligand": "OiPr", "distances_Å": {"Re–O": 1.832}, "bond_order": 0.86, "relaxed_force_constant_N_per_m": 484, "ligand's_intrinsic_charge_e": -0.27, "ligand's_Bader_charge_e": -0.42, "electronic_energy_to_part_the_unrelaxed_fragments_kJ_per_mol": 442, "their_relaxation_afterwards_kJ_per_mol": {"the rest": -13, "the ligand": -10}}, "ceilings_on_the_rate": {"method": "A rough ceiling, as no path was searched: the equilibrium constant, times the rate at which the two products would rejoin if every collision of hard spheres 5 Å across did so, and at most kT/h. A barrier to rejoining, a change of spin or the need to line up makes the real rate lower, perhaps by powers of ten. It's the forward rate alone, in the high-pressure limit, so a small molecule at a reactor's pressure can be far slower, and a surface far faster. The rates aren't checked against measurements, and an error of 10 kJ/mol changes one 8-fold at 300 °C. The methods share their entropies, whose error can be tenfold too, and isn't in the spread.", "200 °C": {"log10_of_the_rate_per_s": {"ωB97M-V": -24.9, "PBE0-D3(BJ)": -25.4, "r²SCAN-D4": -26.5, "ωB97M(2)": -27.0, "CCSD(T)": -26.7}, "spread_across_methods_in_powers_of_ten": 2.1, "in_ωB97M-V": {"set_by": "the products' parting", "ΔH_kJ_per_mol": 401, "log10_of_the_prefactor_of_exp(−ΔH/RT)_per_s": 19.3}}, "300 °C": {"log10_of_the_rate_per_s": {"ωB97M-V": -17.2, "PBE0-D3(BJ)": -17.5, "r²SCAN-D4": -18.5, "ωB97M(2)": -18.9, "CCSD(T)": -18.6}, "spread_across_methods_in_powers_of_ten": 1.7, "in_ωB97M-V": {"set_by": "the products' parting", "ΔH_kJ_per_mol": 400, "log10_of_the_prefactor_of_exp(−ΔH/RT)_per_s": 19.3}}, "400 °C": {"log10_of_the_rate_per_s": {"ωB97M-V": -11.7, "PBE0-D3(BJ)": -12.0, "r²SCAN-D4": -12.8, "ωB97M(2)": -13.2, "CCSD(T)": -12.9}, "spread_across_methods_in_powers_of_ten": 1.5, "in_ωB97M-V": {"set_by": "the products' parting", "ΔH_kJ_per_mol": 398, "log10_of_the_prefactor_of_exp(−ΔH/RT)_per_s": 19.2}}}, "species": [{"species": "ReO3(OiPr)", "name": "isopropoxotrioxorhenium", "formula": "C3H7O4Re", "spin": "singlet", "starts_relaxed": {"by the learned potential": 24, "by DFT, until clearly higher": 3}, "in_PBE0-D3(BJ)": {"bonds_to_the_centre": [{"ligand": "O", "count": 3, "distances_Å": {"Re–O": 1.691}, "bond_order": 1.59, "relaxed_force_constant_N_per_m": 916, "ligand's_intrinsic_charge_e": -0.59}, {"ligand": "OiPr", "count": 1, "distances_Å": {"Re–O": 1.832}, "bond_order": 0.86, "relaxed_force_constant_N_per_m": 484, "ligand's_intrinsic_charge_e": -0.27}], "angles_degrees": {"O–Re–O": [108, 109, 110]}, "centre's_charge_e": {"intrinsic": 2.09, "Bader": 2.94}, "dipole_moment_D": 4.86, "highest_filled_level_eV": -9.34, "orbital_gap_eV": 6.86, "zero_point_energy_kJ_per_mol": 285.0, "entropy_at_298_K_J_per_mol_K": 416, "strongest_harmonic_infrared_bands_[cm⁻¹,km/mol]": [[871, 45], [981, 230], [1020, 390], [1066, 47], [1134, 148]], "atoms_Å": "Re 0.000 0.000 0.000; O 0.341 1.460 -0.783; O 0.385 -1.308 -1.004; O -1.646 -0.079 0.388; C 2.458 -1.964 1.816; C 1.343 -1.149 2.424; C 0.108 -1.958 2.746; O 1.013 -0.064 1.525; H 3.322 -1.337 1.597; H 2.765 -2.744 2.515; H 2.127 -2.444 0.893; H 1.696 -0.635 3.321; H 0.345 -2.703 3.506; H -0.253 -2.488 1.860; H -0.692 -1.322 3.124"}}, {"species": "ReO3", "name": "rhenium trioxide", "formula": "O3Re", "spin": "doublet", "⟨S²⟩_in_ωB97M-V": 0.754, "starts_relaxed": {"by the learned potential": 16, "by DFT, until clearly higher": 5}, "in_PBE0-D3(BJ)": {"bonds_to_the_centre": [{"ligand": "O", "count": 3, "distances_Å": {"Re–O": 1.691}, "bond_order": 1.67, "relaxed_force_constant_N_per_m": 907, "ligand's_intrinsic_charge_e": -0.6}], "angles_degrees": {"O–Re–O": [115]}, "centre's_charge_e": {"intrinsic": 1.79, "Bader": 2.48}, "centre's_intrinsic_spin_population": 0.97, "dipole_moment_D": 1.92, "highest_filled_level_eV": -8.9, "orbital_gap_eV": 3.92, "zero_point_energy_kJ_per_mol": 23.7, "entropy_at_298_K_J_per_mol_K": 299, "strongest_harmonic_infrared_bands_[cm⁻¹,km/mol]": [[189, 18], [332, 2], [1021, 354], [1072, 7]], "atoms_Å": "Re 0.000 0.000 0.000; O 0.429 0.712 -1.473; O 1.288 -0.631 0.896; O -1.385 -0.969 -0.046"}}, {"species": "OiPr", "name": "isopropoxyl radical", "formula": "C3H7O", "smiles": "CC(C)[O]", "spin": "doublet", "⟨S²⟩_in_ωB97M-V": 0.754}], "run_times": ["search over shapes, conformers and spins, with the learned potential OrbMol-v2, 3 runs (4 to 15 atoms): 14 to 74 s each on 4 vCPUs (AMD EPYC).", "PBE0-D3(BJ) relaxations and vibrations, in the DFT code (15 atoms): 344 s on 8 vCPUs (AMD EPYC).", "single points in four functionals, with PBE0's charges and bond orders, in the DFT code (15 atoms): 86 s on 8 vCPUs (AMD EPYC).", "PBE0-D3(BJ) relaxations and vibrations, in the DFT code, 2 runs (4 to 11 atoms): 35 to 353 s each on 4 vCPUs (AMD EPYC).", "single points in four functionals, with PBE0's charges and bond orders, in the DFT code, 2 runs (4 to 11 atoms): 35 to 49 s each on 4 vCPUs (AMD EPYC).", "PBE0 single points without and with spin–orbit coupling, in the DFT code (15 atoms): 12 s on 8 vCPUs (AMD EPYC).", "CCSD(T) in a triple-zeta basis, and MP2 in a quadruple-zeta one, in the DFT code (15 atoms): 410 s on 16 vCPUs (AMD EPYC).", "PBE0 single points without and with spin–orbit coupling, in the DFT code, 2 runs (4 to 11 atoms): 11 to 33 s each on 4 vCPUs (AMD EPYC).", "CCSD(T) in a triple-zeta basis, and MP2 in a quadruple-zeta one, in the DFT code, 2 runs (4 to 11 atoms): 95 to 109 s each on 8 vCPUs (AMD EPYC).", "PBE0-D3(BJ) single points of the two unrelaxed fragments, in the DFT code (4 atoms): 8 s on 4 vCPUs (AMD EPYC)."]}